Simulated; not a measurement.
{"formula": "WMoS4", "space_group": "Cmm2", "property": "point defect", "of": {"defect": "Ce on W's site"}, "method": {"name": "r²SCAN+rVV10 supercell at one k-point, searched from several starting structures in PBEsol, corrected for its size, and set against HSE06's band edges", "program": "VASP 6.6.1, with our DFT code for the band edges and the permittivity, and pydefect 0.10.1 for the correction", "known_error": "Levels of a 4f shell weren't checked against measurement, but in r²SCAN Eu's lay 1.1 and 2.9 eV nearer the valence band, in two crystals, than an empirical model of spectra puts them; formation energies were 0.5 eV off for Schottky and Frenkel pairs, nearly all in halides, and a like calculation of neutral oxygen vacancies was 0.8 eV off."}, "notes": ["Charges from +2 to −4 were calculated, in a supercell of 48 atoms whose images lie 9.6 Å apart. There, at one mean-value k-point, away from Γ, VASP relaxed 24 defect structures with PBEsol, and then, with r²SCAN+rVV10, the best at each charge that the defect held. A relaxation stops, often at its first step in the second functional, once it is predicted to gain under 4 meV more in the first or 8 meV in the second, and that gain is counted. One that runs out of steps may have up to 50 meV left. The size correction (after Kumagai and Oba) uses a static permittivity of 5.3 to 14.0 by axis.", "An electron that might trap itself beside it wasn't sought. Only the nearest neighbours are listed, so longer bonds may be left out."], "caution": "Some of these results are doubtful; see the notes after them.", "structure": {"cell": {"a": 3.179, "b": 12.644, "c": 5.488}, "sites": [["W", "2a", 0, 0, 0], ["Mo", "2b", 0, 0.5, 0.4978], ["S", "4e", 0, 0.1233, 0.3318], ["S", "4e", 0, 0.3769, 0.833]], "relaxed_in": "r²SCAN+rVV10", "starting_structure": "a calculated one from the Open Quantum Materials Database"}, "values": {"stable_charges": null, "transition_levels": null, "formation_energy_with_fermi_level_at_valence_band_top_eV": null, "formation_energy_with_fermi_level_in_mid_gap_eV": null}, "ground_state": {"method": "r²SCAN+rVV10", "program": "our DFT code", "energy_above_hull_meV_per_atom": 3, "magnetic_order": "none"}, "notes_on_the_results": {"notes": ["The band edges are HSE06's, by our DFT code, 1.5 eV apart. Aligned by the mean electrostatic potential, HSE06's valence-band top lies 0.26 eV below r²SCAN+rVV10's, and its conduction-band bottom 0.19 eV above r²SCAN+rVV10's, whose gap is 1.08 eV with the supercell's settings. These values leave out spin–orbit coupling, which narrows the ground state's gap by 0.05 eV. Unless it is said below, a deep level stays put while those edges move, so its depth changes by that edge's shift.", "The defect's levels aren't settled, since not every starting structure settled in the search for a distortion that traps a hole there.", "What follows is what came out all the same, and none of it is settled. As the Fermi level rises through the gap, the defect's charge goes from 0 to −1, then −2. (0/−1) lies 0.02 eV above the valence-band top and 1.51 eV below the conduction-band bottom. (−1/−2) lies 0.40 eV above the valence-band top and 1.13 eV below the conduction-band bottom. At a charge of 0 and −1 the hole has a wide orbital made of the band's own states, so that hole's energy is counted from the valence-band top, and moves with it from r²SCAN to HSE06. But one of the defect's orbitals is on the border between those that move with their band edge and those that don't, which leaves its donor level and its acceptor level unsettled.", "At a charge of 0, it has 6 S at 2.63 Å, where W had 6 S at 2.40 Å. At a charge of −1, with one unpaired electron and 70% of the atoms' spin on four Mo, one Ce and two W, it has 6 S at 2.63 Å, where W had 6 S at 2.40 Å. At a charge of −2, it has 6 S at 2.64 Å, where W had 6 S at 2.40 Å.", "Formation energy, not settled: 3.48 eV with the Fermi level in mid-gap (4.59 eV at the valence-band top and 1.95 eV at the conduction-band bottom), under the conditions of growth that favour the defect most, with chemical potentials, counted from the elements at 0 K, of −6.11 eV for Ce and −2.65 eV for W, in equilibrium with solid MoS₂ from the Materials Project and solid CeS₂ from the Materials Project. These energies put the crystal 3 meV per atom above its competing phases of other formulas, which is within the functional's error, so it is taken as level with them, which narrows the chemical potentials' range or fixes them.", "At a charge of −1 the defect can capture an electron from the conduction-band bottom, which frees 1.13 eV. Its luminescence isn't settled, since its levels aren't, so these numbers are only for information. The atoms then move, by 0.9 amu^½ Å in mass-weighted distance, and give 0.03 eV to phonons, so the emission peaks at 1.10 eV. They relax too little within the cell for the phonons' energy to be told from noise, but by a classical estimate the band is 0.10 eV wide at half its height at 300 K. As it came, that energy is 37 meV, for a Huang–Rhys factor of 0.9, which is only for information. The two states' parabolas cross 8.8 eV up, which is the classical barrier to capture without light. Any error in HSE06's gap passes into these energies.", "Where Ce has a partly filled d or f shell, its levels are less sure, since r²SCAN misplaces such a shell. Spin–orbit coupling is left out, though it is strong in the f shell of Ce. Not every starting structure settled in the search for a distortion that traps a hole at a charge of 0, so a lower state at a charge of +1 may have been missed.", "The remaining notes are on the crystal's structure and ground state.", "At its size, the gap in r²SCAN+rVV10 is typically 20 to 40% too narrow, by our tests, and can be under half the real one."]}, "run_times": {"this_property": ["Our DFT code, r²SCAN single point, 2 runs (6 atoms): 5 s (120 k-points) and 9 s (360 k-points) on 4 vCPUs (AMD EPYC).", "Our DFT code, r²SCAN single point with band energies, 4 runs (6 atoms): from 6 s (120 k-points, bands at 35 k-points) to 8 s (162 k-points, bands at 4 k-points) on 4 vCPUs (AMD EPYC), summing to 30 s.", "Our DFT code, HSE06 single point with band energies (6 atoms, 162 k-points, bands at 3 k-points): 60 s on 16 vCPUs (AMD EPYC).", "Our DFT code, r²SCAN DFPT Γ-point phonons, permittivity and Born charges with their ground state (6 atoms, 160 k-points, further k-points of its own for the field's response): 25 s on 16 vCPUs (AMD EPYC).", "pydefect, finite-size charge corrections, 30 runs: 2 to 4 s each on 4 vCPUs, summing to 84 s.", "Its runs, timed or not, include those on the perfect crystal, and any on an element, but not those behind its hull of competing phases."]}}